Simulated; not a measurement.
{"formula": "DyFeO3", "space_group": "Pnma", "property": "surface energy and band edges", "of": {"face": "(0 0 1)", "termination": "2 O, with O at 0.42 Å beneath it as cut"}, "method": {"name": "r²SCAN+U (U = 2.5 eV on Fe) on a slab, with HSE06 for the band edges that are marked so", "program": "our DFT code", "known_error": "Magnets with a gap are untested, and on ten faces of other crystals ionisation energies were on average 0.8 eV too low in r²SCAN and 0.4 eV off in HSE06, and up to 1.7 and 1.1 too low. No slab in those tests had a U."}, "notes": ["The slab was started in the crystal's magnetic order, and no other was tried at the face.", "The moments are sizes, for each element's outermost atoms, however deep those lie. Each is within a sphere whose radius is about 0.4 of its atom's shortest bond, so a change in that bond at the face changes the value by that alone.", "The cut breaks 14.1 Dy–O (2.23 to 2.48 Å) and 9.4 Fe–O (2.00 Å) bonds per nm², for the two new faces together.", "With a U, the d or f electrons at a face may have several states, and no other was sought.", "The band edges leave out the 4f levels of Dy, which may really lie in the gap and set the ionisation energy or the affinity.", "The slab is bare and stoichiometric. A learned potential (PET-OMat) chose its cut and starting positions, from which r²SCAN+U relaxed it, with its middle held. A reconstruction may have been missed.", "The remaining notes are on the crystal's structure and ground state.", "Dy is calculated as trivalent, with its 4f electrons held in the core, so their moment and levels are left out. Its PAW file is pslibrary's, regenerated with an added f projector that was set by agreement with VASP.", "In our tests on oxides, the gap in r²SCAN with a U missed measured ones by 0.5 eV on average, and was about as often too wide as too narrow.", "r²SCAN+U can choose the wrong magnetic order, or give one to a crystal that really has none."], "values": {"surface_energy_J_per_m2": 1.54, "ionisation_energy_eV": 5.96, "electron_affinity_eV": 3.28, "ionisation_energy_hse06_eV": 6.56, "electron_affinity_hse06_eV": 2.91, "gap_at_face_eV": 2.68, "tensile_surface_stress_averaged_over_directions_N_per_m": 2.2, "outer_atoms_move_out_from_slab_middle_A": {"O": -0.2}, "moment_within_spheres_of_topmost_atoms_μB": {"Fe": 3.79}, "their_moment_within_spheres_in_the_crystal_μB": {"Fe": 3.93}}, "structure": {"cell": {"a": 5.599, "b": 7.617, "c": 5.272}, "sites": [["Dy", "4c", 0.0696, 0.25, 0.4803], ["Fe", "4a", 0, 0, 0], ["O", "4c", 0.4597, 0.25, 0.6132], ["O", "8d", 0.1956, 0.5581, 0.6928]], "relaxed_in": "r²SCAN+U (U = 2.5 eV on Fe)", "starting_structure": "a measured one from the Crystallography Open Database", "slab": {"atoms": 60, "thickness_A": 15.8, "surface_cell": {"a": 5.6, "b": 7.62, "gamma": 90.0}}}, "ground_state": {"method": "r²SCAN+U", "program": "our DFT code", "energy_above_hull_meV_per_atom": 0, "magnetic_order_without_4f_moments": "antiferromagnetic"}, "notes_on_the_results": {"notes": ["Another cut of this face gives 1.53 J/m²."]}, "run_times": {"this_property": ["The learned potential PET-OMat, first guess at the structure, which DFT may not use (20 atoms): 14 s on 4 vCPUs (AMD EPYC).", "The learned potential PET-OMat, screening and relaxations of candidate slabs, 4 runs: from 74 s (at most 96 atoms, 1 face) to 4.6 min (at most 96 atoms, 11 faces) on 16 vCPUs, summing to 12 min.", "Our DFT code, r²SCAN+U relaxation in a fixed cell, 8 runs (spin-polarised, cell with vacuum): from 45 s (40 atoms, 9 k-points, 7 steps) to 2.5 min (120 atoms, 6 k-points, 6 steps) on 16 vCPUs (AMD EPYC), summing to 10 min.", "Our DFT code, r²SCAN+U single point, 4 runs (spin-polarised): from 13 s (20 atoms, 60 k-points) to 4.1 min (80 atoms, 6 k-points, cell with vacuum) on 4 vCPUs, summing to 5.2 min.", "Our DFT code, r²SCAN+U single point, 11 runs (spin-polarised, cell with vacuum): from 15 s (40 atoms, 6 k-points) to 1.9 min (120 atoms, 6 k-points) on 16 vCPUs (AMD EPYC), summing to 7.6 min.", "Our DFT code, r²SCAN+U single point with band energies, 4 runs (spin-polarised, cell with vacuum): from 1.7 min (60 atoms, 12 k-points, bands at 22 k-points) to 3.6 min (120 atoms, 6 k-points, bands at 17 k-points) on 16 vCPUs (AMD EPYC), summing to 10 min.", "Our DFT code, r²SCAN+U single point with band energies (20 atoms, 32 k-points, bands at 1 k-point, spin-polarised): 17 s on 4 vCPUs (AMD EPYC).", "Our DFT code, HSE06 single point with band energies (20 atoms, 32 k-points, bands at 1 k-point, spin-polarised): 2.6 min on 16 vCPUs (AMD EPYC).", "Our DFT code, HSE06 single point (80 atoms, 4 k-points, spin-polarised, cell with vacuum): 91 min on 32 vCPUs (AMD EPYC).", "Our DFT code, HSE06 single point, 3 runs (40 atoms, 6 k-points, spin-polarised, cell with vacuum): 23 to 33 min each on 16 vCPUs (AMD EPYC), summing to 88 min.", "Together these used 84 vCPU-hours.", "These runs were for 4 cuts of its faces together."]}}